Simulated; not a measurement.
{"molecule": "AlEtCl2", "what": "The cross section and rate for the ionisation of dichloro(ethyl)aluminium by electrons, with its polarisability, in the gas", "formula": "C2H5AlCl2", "ligands": {"Et": "ethyl"}, "about": "Each species is calculated as one molecule in vacuum, in its lowest form found. Molecules are chosen to fill series, and some have never been made.", "series": ["The ions of MEtCl2, in the gas", "The ions of AlCl2X, in the gas", "The ions of AlEtX2, in the gas", "The ions of AlEt₃₋ₙClₙ, in the gas", "The ions of AlEtClₙ, in the gas"], "method": {"structure": "The lowest form found of the neutral, a singlet, from starts that the learned potential OrbMol-v2 proposed. It was relaxed in ωB97X-D3(BJ), in PySCF.", "cross_section": "The binary-encounter-Bethe (BEB) model of Kim and Rudd (Phys. Rev. A 50, 3954), a formula with no fitted constant, on the binding and kinetic energies of Hartree–Fock orbitals from PySCF 2.15.1. Those are in def2-TZVP. The level with the largest share (97%) of the orbital that ωB97X-D3(BJ)'s ion lacks is moved to ωB97M-V's vertical ionisation energy, as is any that lies above that, and the others keep Hartree–Fock's energies, which are often too deep. The rates depend strongly on those levels, so they're rougher than the peak. It's the total over all the ions that a collision gives, but leaves out excitation followed by autoionisation. Orbitals of like energies are listed together. Atoms beyond Ne have that basis uncontracted, and SBKJC core potentials, after Huo and Kim (Chem. Phys. Lett. 319, 576). Ionisation from those cores is left out.", "on_G₀W₀'s_levels": "The same sum, on ωB97X-D3(BJ)'s orbitals in that basis, with their binding energies from PySCF's G₀W₀ (density-fitted, by analytic continuation), and with no level moved. Each estimates a band of the photoelectron spectrum, without spin–orbit coupling, though beyond about 20 eV a real band often breaks up into satellites. Levels that DFT puts deeper than 40 eV only keep DFT's energies, and are marked so. A level's make-up is Löwdin's, in the free atoms' orbitals.", "dipole_and_polarisability": "ωB97M-V without its VV10 term, in PySCF, with all electrons in x2c-TZVPPall and diffuse functions. The polarisability is the electronic part alone, from the dipole in small static fields."}, "checks_against_measurements": ["On 13 measured peak cross sections of main-group molecules (etchants, CO2 and halides of Si, Ga, Ge and Sn), BEB on Hartree–Fock's levels is off by a mean of 1.54 Å² (20.6%), and it misses the limits that were set beforehand (20% in values, 50% in their differences, and 85% of those with the right sign). Its mean signed error is -9.8%, and its largest is 3.71 Å². Its differences between related molecules are 38% off, and 10 of the 11 that are clearly not zero have the right sign. On those 13, BEB on G₀W₀'s levels is off by 22.7%, and misses the limits too. On 7 more (alcohols, oxides of nitrogen and C2H2), which are too few to judge, the two are off by 12.5% and 20.6%, or 16.1% and 19.5% with a rough value for SiMe4.", "The rates, and the cross sections away from the peak, aren't checked.", "On 240 measured photoelectron bands up to 20 eV, of 50 small closed-shell molecules with no metal (matched in order), G₀W₀ is off by a mean of 0.24 eV (1.6%) and at most 1.0 eV, which passes the limit of 3% that was set beforehand. On 58 measured first bands of closed shells, many with heavy atoms, G₀W₀ is off by a mean of 0.15 eV (1.3%) and at most 0.5 eV, which passes the limit of 3% that was set beforehand. Radicals' aren't checked.", "On 16 measured polarisabilities (of hydrides, halides, three metallocenes and OsO4), ωB97M-V is off by a mean of 0.31 Å³ (3.6%), which passes the limit of 6% that was set beforehand, as do its trends. It had no case like this one, so this counts as unchecked."], "vertical_ionisation_energy_eV": {"ωB97M-V": 10.54, "PBE0-D3(BJ)": 10.28, "r²SCAN-D4": 10.07, "B2GP-PLYP-D3(BJ)": 10.51, "CCSD(T)": 10.63}, "Hartree–Fock_orbitals_[binding_eV,kinetic_eV,electrons]": [[11.3, 27.7, 2, "moved to the ionisation energy"], [12.4, 23.8, 2], [12.7, 22.7, 2], [13.2, 21.8, 4], [13.8, 26.9, 4], [14.4, 27.4, 2], [15.5, 22.7, 2], [16.5, 20.9, 2], [16.6, 23.8, 2], [23.0, 32.9, 2], [27.8, 33.9, 2], [29.5, 14.2, 4], [305.4, 435.9, 4]], "BEB_cross_section_Å²": {"12 eV": 0.186, "15 eV": 1.5, "20 eV": 5.01, "30 eV": 9.73, "50 eV": 13.5, "70 eV": 14.1, "100 eV": 13.6, "200 eV": 10.5, "500 eV": 6.02, "1000 eV": 3.61}, "its_peak": {"eV": 70, "Å²": 14.1}, "BEB_rate_coefficient_for_Maxwellian_electrons_m³_per_s": {"kT = 2 eV": {"value": 2.1e-16, "with_the_methods'_highest_and_lowest_ionisation_energies": [2.1e-16, 2.4e-16]}, "kT = 3 eV": {"value": 2.2e-15, "with_the_methods'_highest_and_lowest_ionisation_energies": [2.2e-15, 2.4e-15]}, "kT = 5 eV": {"value": 1.7e-14, "with_the_methods'_highest_and_lowest_ionisation_energies": [1.7e-14, 1.7e-14]}, "kT = 10 eV": {"value": 9.5e-14, "with_the_methods'_highest_and_lowest_ionisation_energies": [9.5e-14, 9.7e-14]}}, "on_G₀W₀'s_levels": {"G₀W₀_levels_[binding_eV,kinetic_eV,electrons,make-up]": [[10.8, 28.3, 2, "56% C 2p, 22% Cl 3p"], [11.8, 24.0, 2, "98% Cl 3p"], [12.1, 23.0, 2, "98% Cl 3p"], [12.6, 22.2, 4, "80% Cl 3p"], [13.1, 27.2, 2, "47% C 2p, 41% H 1s"], [13.2, 26.8, 2, "64% Cl 3p, 25% C 2p"], [13.6, 27.7, 2, "49% C 2p, 31% Cl 3p"], [14.7, 23.6, 2, "39% Cl 3p, 34% C 2p"], [15.5, 20.2, 2, "38% C 2p, 32% Cl 3p"], [15.7, 24.1, 2, "64% C 2p, 30% H 1s"], [20.6, 33.7, 2, "39% C 2s, 36% H 1s"], [24.3, 34.7, 2, "59% C 2s, 28% H 1s"], [25.0, 14.3, 4, "84% Cl 3s"], [279.5, 435.5, 4, "99% C 1s", "DFT's"]], "BEB_cross_section_Å²": {"12 eV": 0.154, "15 eV": 1.94, "20 eV": 5.83, "30 eV": 11.0, "50 eV": 14.9, "70 eV": 15.5, "100 eV": 14.8, "200 eV": 11.3, "500 eV": 6.45, "1000 eV": 3.86}, "its_peak": {"eV": 68, "Å²": 15.5}, "BEB_rate_coefficient_for_Maxwellian_electrons_m³_per_s": {"kT = 2 eV": 2.6e-16, "kT = 3 eV": 2.6e-15, "kT = 5 eV": 2e-14, "kT = 10 eV": 1.1e-13}, "agreement": "Its first level, at 10.82 eV, is 3% above ωB97M-V's vertical ionisation energy. Its peak is 10% above that on Hartree–Fock's levels, and its rate at kT = 3 eV is 20% above theirs."}, "in_ωB97M-V": {"dipole_moment_D": 2.12, "mean_polarisability_Å³": 11.4}, "atoms_in_ωB97X-D3(BJ)_Å": "Al 0.000 0.000 0.000; C -1.327 -0.783 2.495; C -0.823 -1.322 1.148; H -1.783 -1.574 3.098; H -0.515 -0.346 3.081; H -2.076 0.001 2.358; H -1.642 -1.786 0.585; H -0.096 -2.129 1.301; Cl 0.178 1.994 0.595; Cl 0.759 -0.492 -1.882", "run_times": ["ωB97X-D3(BJ) relaxations of a neutral species, with its vibrations, and its single points in four functionals and with spin–orbit coupling, and its ions at that structure, its Hartree–Fock orbitals and its dipole in small fields, in PySCF (10 atoms): 557 s on 4 vCPUs (AMD EPYC).", "ωB97X-D3(BJ) single points of a neutral and its cation, with the neutral's Hartree–Fock orbitals and G0W0 levels, in PySCF (10 atoms): 89 s on 4 vCPUs (Intel Xeon)."]}